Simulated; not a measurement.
{"material": "amorphous SiO₂/largely crystalline HfO₂ with an oxide layer of 50% Ga and 50% Sn", "family": "dipole layers between amorphous silica and largely crystalline hafnia", "design": {"dopant": "Sn", "codopant": "Ga", "share": 50}, "added_cations_1e14_per_cm2": {"Ga": 3.63, "Sn": 3.63}, "method": "Learned potentials made this structure. NEP89 quenched the two films, and PET-MAD relaxed them, and then, with every mass set to 25 u, melted the middle of the stack at 5000 K, held it at 3200 K for 4.5 ps, cooled it to 1400 K in 9 ps and then to 100 K, and relaxed it. r²SCAN at 500 eV (PAW, Γ point, dipole correction) then relaxed it for up to 12 steps, towards 0.12 eV/Å. Atoms tagged 0 stayed where the potentials put them, and those tagged 2 moved as one body. The undoped stacks' and crystalline oxides' values were calculated beforehand in the DFT code, with the same PAW files. A threshold shift is the vacuum step of a blank, which is the same stack with a layer of HfO₂, less this stack's.", "check_against_measurements": "This method missed its check: for six elements, differences between mean shifts were 0.32 V off, where 0.25 was allowed and predicting no change gives 0.44. That supports a large change's direction, and not its size. The other quantities are unchecked. No measured shift was compared for Ga. No measured shift was compared for Sn.", "limits": "There is no silicon channel, gate metal or fixed charge, and the layer was put at the interface by hand. The potentials have no explicit long-range electrostatics. PET-MAD's energies favour large dipoles more than r²SCAN's do, so it probably exaggerates differences between layers. The slab's free faces can set its gap. The melt's height is fixed by an assumed volume for each oxide, which the added thickness mostly repeats.", "note": "This is one small glass. Its step scatters from glass to glass by 0.6 to 1.2 V, depending on the layer, so only the mean of many is a prediction. A state's shares are as the DFT code divides it among the atoms, and another division would give other shares.", "zero_of_the_shifts": "The blank only adds HfO₂ to HfO₂, which should shift nothing, yet its vacuum step lies 0.26 ± 0.05 V from that of the stack with no layer, for an unknown cause. So the zero of these shifts is unsure by about that much, and those from the blank were mostly more negative than the measured ones.", "threshold_shift_of_all_cells_V": {"mean": 0.035, "standard_error": 0.071, "cells": 122, "mean_from_the_stack_with_no_layer": 0.296}, "r2SCAN": {"vacuum_step_hafnia_less_silica_eV": -1.459, "slab_gap_eV": 3.54, "highest_filled_state_shares": {"O": 0.94, "Si": 0.0, "Hf": 0.05, "Ga": 0.0, "Sn": 0.0}, "lowest_empty_state_shares": {"O": 0.6, "Si": 0.04, "Hf": 0.06, "Ga": 0.03, "Sn": 0.27}, "threshold_shift_V": 0.09, "largest_force_left_eV_per_angstrom": 0.057, "dopants": {"Ga": {"effective_coordination_number": 4.0, "oxygen_bond_angstrom": 1.865, "share_of_its_oxygens_on_Si": 0.5, "share_of_its_oxygens_on_Hf": 0.5}, "Sn": {"effective_coordination_number": 4.88, "oxygen_bond_angstrom": 2.017, "share_of_its_oxygens_on_Si": 0.44, "share_of_its_oxygens_on_Hf": 0.61}}, "Si_O_Si_bridges": 41, "oxygens_on_one_Si": 14, "O_O_bonds": 0}, "structure_from_the_learned_potentials": {"cell_angstrom": [10.5, 10.5, 29.0], "elements": "O O Si O O O O Si Si O O Si O O O Si O O Si Si Si O O Si O O O Si O O Si Si O O O O O Si Si O O O Si Si O O Si O O Si O O O O O O O O O Si O Si Si O O O O Si Si O O Si Hf O O O Hf Hf O O O Hf O Hf O Hf Hf O O Hf Hf O O O O Hf O O O O Hf Hf O Hf Hf O O O O O O O O O Hf Hf Hf Hf O O O O O Hf O O Hf O O O O Hf O O O Hf Hf O O O Hf O O O Ga O O O Sn O O O Ga Sn O Ga O O O O O Ga O O Sn Sn", "tags": "1000101110101100011011011111001100111011010100010001010111100101000010001122121211112122222221222112121221121122111212221221111111121222112212211111111111111111111111", "positions_angstrom": [[9.865, 2.74, 10.751], [0.514, 7.755, 8.123], [7.578, 5.099, 6.162], [5.448, 2.96, 7.516], [9.694, 0.256, 11.344], [6.96, 9.418, 5.945], [0.249, 3.209, 17.448], [0.258, 3.641, 11.843], [2.717, 0.49, 9.609], [1.35, 4.02, 5.577], [1.85, 8.168, 13.516], [0.034, 3.964, 6.562], [1.281, 1.177, 9.892], [5.382, 9.463, 12.583], [3.249, 5.728, 5.808], [6.077, 6.374, 8.416], [7.47, 6.648, 5.588], [9.708, 6.236, 9.687], [10.207, 1.287, 10.116], [3.808, 7.034, 6.572], [6.659, 2.338, 11.806], [6.931, 3.768, 11.078], [5.039, 7.69, 5.743], [8.823, 9.315, 11.504], [4.654, 4.382, 14.793], [5.314, 9.385, 9.989], [6.7, 1.128, 10.724], [6.605, 5.35, 11.345], [6.71, 7.757, 7.849], [0.316, 5.029, 7.753], [6.629, 10.311, 9.782], [4.397, 9.33, 11.317], [4.504, 6.445, 7.946], [2.979, 3.756, 7.649], [9.155, 5.122, 15.513], [3.287, 10.483, 11.051], [10.325, 5.202, 11.986], [4.164, 3.02, 8.473], [9.467, 6.386, 11.263], [9.73, 7.992, 11.613], [4.05, 3.232, 5.325], [1.884, 6.015, 9.641], [5.555, 2.891, 5.91], [0.565, 8.661, 14.382], [9.461, 0.794, 8.756], [3.743, 1.508, 8.881], [9.966, 0.881, 7.226], [5.314, 2.32, 12.677], [0.534, 10.145, 6.914], [2.902, 4.169, 6.058], [2.411, 9.718, 8.653], [6.085, 6.114, 9.999], [6.595, 4.036, 5.398], [6.612, 6.03, 16.008], [0.008, 2.388, 6.95], [6.121, 10.282, 14.833], [7.979, 9.712, 12.883], [3.883, 6.832, 14.273], [3.647, 7.927, 11.604], [0.559, 6.25, 8.764], [9.084, 4.483, 5.996], [6.562, 9.251, 13.677], [1.488, 8.949, 7.567], [4.213, 3.913, 9.843], [8.576, 0.774, 6.416], [6.12, 1.372, 5.734], [6.996, 5.216, 7.697], [7.029, 0.372, 6.671], [3.027, 7.239, 12.919], [2.605, 8.134, 6.682], [6.599, 0.377, 8.295], [6.583, 7.89, 6.224], [1.686, 2.053, 18.414], [8.367, 6.852, 17.731], [6.527, 5.555, 23.667], [1.608, 0.307, 21.861], [6.825, 2.065, 18.009], [2.719, 9.054, 22.143], [3.061, 5.507, 20.131], [9.385, 3.805, 21.662], [5.483, 2.025, 19.692], [10.371, 3.666, 15.512], [0.028, 10.026, 13.686], [9.517, 3.781, 19.458], [4.085, 2.057, 23.631], [4.417, 0.256, 19.516], [0.132, 0.304, 23.248], [4.138, 0.308, 21.667], [9.333, 2.056, 23.622], [2.722, 2.057, 22.152], [7.969, 5.554, 22.139], [9.332, 5.56, 23.618], [6.528, 9.05, 23.668], [8.424, 0.703, 17.86], [1.276, 2.055, 23.675], [5.383, 0.301, 23.252], [4.135, 3.804, 21.668], [2.982, 2.083, 20.022], [5.607, 0.413, 17.772], [6.854, 3.802, 21.86], [4.333, 3.782, 19.507], [5.382, 7.302, 23.245], [5.582, 3.768, 17.9], [5.383, 3.803, 23.253], [7.971, 2.054, 22.145], [0.873, 9.219, 15.937], [2.818, 9.122, 19.88], [1.605, 3.805, 21.862], [8.19, 5.47, 19.959], [3.888, 1.494, 15.35], [9.382, 7.304, 21.656], [6.855, 0.303, 21.858], [0.26, 2.12, 19.826], [6.804, 7.709, 14.129], [5.382, 2.527, 14.661], [0.13, 3.805, 23.251], [9.374, 7.258, 19.438], [2.719, 5.556, 22.145], [1.274, 5.557, 23.669], [9.386, 0.308, 21.66], [2.979, 0.475, 17.973], [4.133, 7.302, 21.661], [6.528, 2.051, 23.671], [9.438, 0.437, 19.584], [7.78, 2.076, 12.986], [8.194, 2.038, 19.991], [1.992, 9.032, 17.847], [8.158, 3.752, 17.995], [0.337, 8.142, 18.566], [9.689, 1.544, 15.359], [2.724, 3.868, 18.186], [0.13, 7.304, 23.243], [0.203, 5.456, 19.257], [1.602, 7.305, 21.851], [4.085, 9.052, 23.618], [7.969, 9.053, 22.137], [6.924, 5.356, 17.971], [1.597, 4.438, 15.08], [6.853, 7.304, 21.85], [1.277, 9.051, 23.668], [4.22, 7.405, 19.592], [9.334, 9.055, 23.613], [4.083, 5.557, 23.623], [5.465, 5.853, 19.263], [1.913, 5.518, 18.65], [3.619, 8.795, 16.584], [6.746, 2.276, 16.011], [2.759, 7.057, 18.108], [8.452, 7.048, 15.632], [10.033, 7.444, 14.451], [5.666, 5.526, 12.618], [1.777, 3.481, 11.415], [2.785, 4.772, 10.617], [9.648, 10.367, 16.484], [5.366, 8.976, 19.588], [3.034, 4.969, 14.216], [7.962, 6.153, 11.716], [8.356, 9.034, 15.959], [10.458, 2.897, 13.301], [7.863, 9.322, 10.219], [8.575, 9.094, 19.984], [5.657, 6.129, 14.37], [0.455, 0.226, 18.065], [2.705, 5.687, 12.445], [4.612, 10.369, 16.169], [9.427, 1.124, 13.396]]}, "structure_after_r2SCAN": {"cell_angstrom": [10.5, 10.5, 29.0], "elements": "O O Si O O O O Si Si O O Si O O O Si O O Si Si Si O O Si O O O Si O O Si Si O O O O O Si Si O O O Si Si O O Si O O Si O O O O O O O O O Si O Si Si O O O O Si Si O O Si Hf O O O Hf Hf O O O Hf O Hf O Hf Hf O O Hf Hf O O O O Hf O O O O Hf Hf O Hf Hf O O O O O O O O O Hf Hf Hf Hf O O O O O Hf O O Hf O O O O Hf O O O Hf Hf O O O Hf O O O Ga O O O Sn O O O Ga Sn O Ga O O O O O Ga O O Sn Sn", "tags": "1000101110101100011011011111001100111011010100010001010111100101000010001122121211112122222221222112121221121122111212221221111111121222112212211111111111111111111111", "positions_angstrom": [[9.877, 2.773, 10.691], [0.514, 7.755, 8.123], [7.578, 5.099, 6.162], [5.448, 2.96, 7.516], [9.699, 0.28, 11.299], [6.96, 9.418, 5.945], [0.282, 3.238, 17.325], [0.277, 3.656, 11.79], [2.723, 0.489, 9.606], [1.35, 4.02, 5.577], [1.862, 8.175, 13.376], [0.034, 3.964, 6.562], [1.292, 1.186, 9.879], [5.38, 9.442, 12.545], [3.249, 5.728, 5.808], [6.077, 6.374, 8.416], [7.47, 6.648, 5.588], [9.696, 6.227, 9.663], [10.223, 1.312, 10.087], [3.808, 7.034, 6.572], [6.679, 2.351, 11.738], [6.987, 3.768, 11.001], [5.039, 7.69, 5.743], [8.853, 9.322, 11.449], [4.63, 4.408, 14.758], [5.335, 9.377, 9.957], [6.749, 1.103, 10.708], [6.642, 5.337, 11.312], [6.71, 7.757, 7.849], [0.316, 5.029, 7.753], [6.655, 10.293, 9.766], [4.41, 9.314, 11.272], [4.504, 6.445, 7.946], [2.979, 3.756, 7.649], [9.13, 5.127, 15.351], [3.299, 10.472, 11.04], [10.362, 5.219, 11.951], [4.164, 3.02, 8.473], [9.485, 6.393, 11.239], [9.763, 8.003, 11.558], [4.05, 3.232, 5.325], [1.883, 6.018, 9.636], [5.555, 2.891, 5.91], [0.584, 8.662, 14.248], [9.461, 0.794, 8.756], [3.743, 1.508, 8.881], [9.966, 0.881, 7.226], [5.306, 2.366, 12.556], [0.534, 10.145, 6.914], [2.902, 4.169, 6.058], [2.411, 9.718, 8.653], [6.102, 6.129, 9.997], [6.595, 4.036, 5.398], [6.624, 6.05, 15.907], [0.008, 2.388, 6.95], [6.181, 10.277, 14.756], [7.995, 9.724, 12.809], [3.896, 6.863, 14.189], [3.682, 7.894, 11.506], [0.559, 6.25, 8.764], [9.084, 4.483, 5.996], [6.592, 9.246, 13.603], [1.488, 8.949, 7.567], [4.237, 3.923, 9.829], [8.576, 0.774, 6.416], [6.12, 1.372, 5.734], [6.996, 5.216, 7.697], [7.029, 0.372, 6.671], [3.045, 7.236, 12.824], [2.605, 8.134, 6.682], [6.599, 0.377, 8.295], [6.583, 7.89, 6.224], [1.74, 2.064, 18.255], [8.43, 6.874, 17.554], [6.602, 5.575, 23.485], [1.683, 0.327, 21.679], [6.884, 2.084, 17.847], [2.794, 9.074, 21.961], [3.107, 5.524, 19.944], [9.46, 3.826, 21.481], [5.544, 2.049, 19.531], [10.354, 3.682, 15.399], [0.041, 10.031, 13.569], [9.587, 3.792, 19.274], [4.16, 2.077, 23.45], [4.479, 0.276, 19.346], [0.208, 0.324, 23.066], [4.213, 0.328, 21.485], [9.408, 2.077, 23.441], [2.797, 2.077, 21.97], [8.044, 5.574, 21.957], [9.407, 5.58, 23.437], [6.603, 9.07, 23.486], [8.47, 0.7, 17.701], [1.351, 2.075, 23.493], [5.458, 0.322, 23.07], [4.21, 3.824, 21.486], [3.043, 2.093, 19.838], [5.655, 0.446, 17.609], [6.929, 3.823, 21.678], [4.39, 3.804, 19.333], [5.457, 7.322, 23.064], [5.646, 3.799, 17.751], [5.458, 3.823, 23.071], [8.046, 2.074, 21.963], [0.924, 9.217, 15.791], [2.878, 9.142, 19.698], [1.68, 3.825, 21.68], [8.249, 5.485, 19.77], [3.924, 1.504, 15.172], [9.458, 7.324, 21.474], [6.93, 0.324, 21.676], [0.329, 2.132, 19.67], [6.842, 7.694, 14.014], [5.403, 2.581, 14.536], [0.205, 3.825, 23.069], [9.433, 7.283, 19.26], [2.794, 5.577, 21.964], [1.35, 5.578, 23.487], [9.462, 0.329, 21.478], [3.037, 0.49, 17.782], [4.208, 7.322, 21.48], [6.603, 2.071, 23.49], [9.495, 0.458, 19.418], [7.772, 2.093, 12.946], [8.262, 2.058, 19.812], [2.052, 9.036, 17.669], [8.219, 3.766, 17.816], [0.37, 8.171, 18.366], [9.731, 1.537, 15.272], [2.776, 3.877, 18.012], [0.205, 7.324, 23.061], [0.259, 5.484, 19.088], [1.677, 7.325, 21.669], [4.16, 9.073, 23.436], [8.044, 9.074, 21.956], [6.99, 5.372, 17.851], [1.568, 4.488, 15.001], [6.928, 7.324, 21.668], [1.352, 9.072, 23.486], [4.276, 7.425, 19.412], [9.409, 9.076, 23.431], [4.158, 5.578, 23.441], [5.52, 5.871, 19.132], [1.963, 5.525, 18.461], [3.69, 8.8, 16.434], [6.784, 2.303, 15.855], [2.798, 7.069, 17.934], [8.459, 7.06, 15.472], [10.066, 7.43, 14.327], [5.697, 5.467, 12.587], [1.797, 3.473, 11.38], [2.802, 4.771, 10.591], [9.699, 10.344, 16.361], [5.418, 8.997, 19.407], [3.027, 5.004, 14.169], [7.988, 6.148, 11.711], [8.406, 9.049, 15.783], [10.453, 2.9, 13.231], [7.893, 9.299, 10.166], [8.635, 9.114, 19.809], [5.656, 6.133, 14.303], [0.515, 0.241, 17.91], [2.729, 5.678, 12.383], [4.641, 10.401, 16.027], [9.423, 1.131, 13.328]]}, "run_times": ["melt and quench of 2 cells with the learned potential PET-MAD, 64 runs (166 atoms): 2,485 to 5,979 s each on 4 vCPUs (AMD EPYC, Intel Xeon).", "r²SCAN relaxation, 128 runs (166 atoms): 150 to 1,558 s each on 16 vCPUs (AMD EPYC, Intel Xeon).", "HSE06 single point, 4 runs (166 atoms): 434 to 637 s each on 16 vCPUs (AMD EPYC)."]}